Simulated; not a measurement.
{"formula": "Ta3Cr3C", "space_group": "Fd-3m", "property": "plasma frequency and Fermi velocity", "method": {"name": "r²SCAN", "program": "The DFT code and BoltzTraP2 26.3.1", "known_error": "In our tests on 28 metals, its plasma frequencies missed the measured ones by 13% in the median and were mostly too high, most of all in the magnets Fe and FeSn, at 1.7 and 2.6 times the measured."}, "notes": ["BoltzTraP2 interpolated the bands from 145 irreducible k-points. The sums over the Fermi surface are at 300 K, without spin–orbit coupling. The plasma frequency is Drude's, unscreened. All electrons are taken to have one mean free path λ, which isn't calculated. Correlations that make electrons heavier are left out.", "The remaining notes are on the crystal's structure and ground state.", "r²SCAN puts the magnetic metals Cr, Fe and Co too low in energy beside many of their compounds, so one that has been made can seem unstable, most of all where that element is among its competing phases."], "caution": "Some of these results are doubtful; see the notes after them.", "structure": {"origin_choice": 2, "cell": {"a": 11.453}, "sites": [["Ta", "48f", 0.4326, 0.125, 0.125], ["Cr", "16c", 0, 0, 0], ["Cr", "32e", 0.2038, 0.2038, 0.2038], ["C", "16d", 0.5, 0.5, 0.5]], "relaxed_in": "r²SCAN", "starting_structure": "a guess, made by putting other elements into a known structure and scaling its cell"}, "values": {"plasma_frequency_eV": 1.09, "rms_fermi_velocity_1e5_m_per_s": 2.37, "resistivity_times_mean_free_path_1e-16_ohm_m2": 107}, "ground_state": {"method": "r²SCAN", "program": "dft", "energy_above_hull_meV_per_atom": 92, "magnetic_order": "none"}, "notes_on_the_results": {"notes": ["On their own k-mesh, these sums have 0.11 states per eV and atom at the Fermi level.", "In this method it has few carriers, whose number rests on a slight overlap of the bands, so these figures are only rough."]}, "run_times": {"this_property": ["r²SCAN single point with band energies, 7 runs (28 atoms, 5×5×5 k-mesh): from 12 s (bands at 29 k-points) to 86 s (bands at 320 k-points) on 16 vCPUs (AMD EPYC), summing to 5.4 min.", "BoltzTraP2, band interpolation and Boltzmann transport, 4 runs (28 atoms, 14 bands): from 4 s (16 irreducible k-points) to 5 s (145 irreducible k-points) on 4 vCPUs (AMD EPYC), summing to 17 s.", "Together these used 87 vCPU-minutes."]}}